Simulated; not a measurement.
{"fragment": "SiCl4", "formula": "SiCl4", "covered_by": "F*, 8 in the cell, or 5.1 a nm²", "face": "IrSi(011)", "about": "Part of a network of reactions for the thermal atomic layer deposition of IrSi on itself. The slab was cut from the crystal at rev-vdW-DF2's lattice (a = 5.556, b = 3.295, c = 6.265 Å), and is 7.4 Å thick, with its lowest 50% of atoms held and Si outermost. In rev-vdW-DF2 it had the lowest surface energy, by only 1 to 3%, of 38 endings of 9 low-index faces that aren't polar, each in its smallest cell, at chemical potentials midway between those of the film's equilibria with its two neighbouring solids. In rev-vdW-DF2's tests of this slab with Cl, CO and an adatom, a finer k-mesh than the energies' moved an energy of adsorption by up to 0.03 eV (1.6%), and more held layers by 0.07 eV (4.1%), where the percentages are of those energies' mean size.", "method": "Plane-wave PAW DFT in our DFT code. rev-vdW-DF2 made the structures and vibrations, from starts that learned potentials proposed, and r²SCAN+rVV10, optB88-vdW and RPBE are single points on those structures. optB88-vdW is close kin to rev-vdW-DF2, so their agreement shows little. RPBE has no dispersion, so it binds large fragments too weakly, to the slab and to each other. A star marks what is adsorbed. Energies are electronic, with no zero-point energy unless they say so. PET-MAD ran with D3 dispersion. The slab is Ir48Si48, with its lowest 48 atoms held, in a cell of 1.57 nm² by 27.5 Å, with a dipole correction. Its k-mesh is 2×2 shifted for structures and 2×2 shifted for energies, which are extrapolated from a Gaussian smearing of 0.2 eV. Each energy had a search for lower electronic states. rev-vdW-DF2's also tested for a magnet, and the other methods have spin only where it found one. In a bond or a structure the slab's atoms are marked (s) and the layer's (l), and z is from the slab's highest atom under the layer alone. Atoms count as bonded within 1.22 times the sum of their covalent radii plus 0.1 Å, and hollows of different stacking aren't told apart. Wavenumbers are with the slab held still, so by the reduced mass the stretch of a bond to one of its atoms is too low, by up to about half where that atom is much the lighter. The layer is held still too, so the stretch of a heavy atom's bond to one of its light atoms can be several times too low. The layer's copies are spectators, and whatever the equation names is added to them. Every structure has that same count, which stay whole on the slab but are arranged anew, and its energy is taken against the layer alone, as its own search arranged it, which needn't be the lowest way. What is added can squeeze the spectators into the rest of a small cell, which can cost more than on a wide face at this coverage. Only a metal atom that is added, bare or in a complex, may bond to spectators, and not if one of its ligands is their like. Any other bond to one counts as another species, and so as another step. Whether such a layer would form, or last at a process's temperature, isn't tested here.", "the_layer_alone_in_rev-vdW-DF2": {"copies_by_their_bonds": {"F to 1 Si": 8}}, "known_errors": ["Against 9 binding energies of H, O and small molecules on Ru, Rh and Ir, derived from measurements, the mean absolute error was 0.33 eV (29% of the mean size) in rev-vdW-DF2, 0.49 (43%) in r²SCAN+rVV10, 0.33 (29%) in optB88-vdW and 0.29 (25%) in RPBE. In rev-vdW-DF2, all of them were too strong. RPBE's error is mostly that of NH₃ and two alkanes, which it binds too weakly or not at all. In rev-vdW-DF2, 7 differences between them of over 0.2 eV (0.61 on average) were 25% off, and 100% had the right sign. So rev-vdW-DF2 missed our pass mark (0.2 eV and 25%, with differences under 50% off and 85% right in sign). Trends between faces are barely tested. No measured case had a halogen, a precursor or a large ligand, or was on Mo or a compound.", "That check is of clean faces. Among spectators only two values were checked, water's binding among O on Ru and CO's barrier to burning among O on Rh (with 0.44 of a layer, against the measured 0.5), and the mean absolute error was 0.18 eV (20% of the mean size) in rev-vdW-DF2, 0.33 (37%) in r²SCAN+rVV10, 0.18 (21%) in optB88-vdW and 0.27 (30%) in RPBE. These are too few for a pass.", "A lower arrangement may exist. A fragment that is no step's reactant has seldom had such a start.", "Of 161 random states and tops on covered faces, a search twice as long from another seed found one lower by over 0.1 eV for 29 (18%), by 1.12 eV at most, and only a higher one for 25. It found one for 1 of the 2 that had none.", "In 14 random cases with no spin in the narrower cells, VASP's r²SCAN+rVV10 gave the saddles' heights over their two ends within 0.008 eV of this program's on average (1.0% of their mean size), and 0.04 eV at worst."], "search": "The learned potential PET-MAD relaxed 56 starts, and then 32 changes to the lowest. The starts brought the free molecule down onto the layer or into a hole in it, or took its poses from the clean face, so a lower form may lie behind a barrier. Some were set aside, as one of the slab's atoms left its site (1 start); a spectator rose out of contact with the slab (1 start). Another learned potential relaxed the lowest again. DFT relaxed 3 of the proposed structures.", "reaction": "SiCl4(g) → SiCl4*", "its_energy_eV": {"covered": {"rev-vdW-DF2": -0.45, "r²SCAN+rVV10": -0.56, "optB88-vdW": -0.63, "RPBE": 0.5, "range": "1.13 eV, 211% of their mean size (0.18 eV without RPBE)", "signs": "differ, but only by RPBE's"}, "clean": {"rev-vdW-DF2": -0.44, "r²SCAN+rVV10": -0.52, "optB88-vdW": -0.55, "RPBE": 0.28}}, "rise_from_the_clean_face_eV": {"rev-vdW-DF2": -0.02, "r²SCAN+rVV10": -0.04, "optB88-vdW": -0.08, "RPBE": 0.22, "range": "0.30 eV, of values near zero (0.06 eV without RPBE)", "signs": "differ, but only by RPBE's"}, "in_rev-vdW-DF2": {"bonded": "no bond to the slab", "bonded_on_the_clean_face": "no bond to the slab", "bonds_to_the_slab_Å": "none, and the nearest contact is 3.30 Å", "own_bonds_Å": {"Cl1–Si2": 2.05, "Si2–Cl3": 2.03, "Si2–Cl4": 2.02, "Si2–Cl5": 2.05}, "bader_charge_e": 0.07, "bader_charges_e": {"Cl1": -0.7, "Si2": 2.86, "Cl3": -0.7, "Cl4": -0.7, "Cl5": -0.7}, "work_function_eV": {"the_layer_alone": 6.68, "with_it": 6.33}, "wavenumbers_cm-1": "16 23 36 45 62 65 141 149 203 205 210 390 545 580 603", "to_the_nearest_spectators_Å": ["Cl1–F(l) 3.15", "Cl5–F(l) 3.23", "Cl5–F(l) 3.27"], "structure_Å": "Cl1 0.00 0.00 2.33; Si2 0.39 1.63 3.51; Cl3 1.83 1.16 4.85; Cl4 -1.32 2.17 4.44; Cl5 1.05 3.20 2.36; F(l) -3.04 0.40 1.60; F(l) -2.00 3.94 1.59; F(l) 0.88 6.38 1.60"}, "run_times": ["a search for a fragment's layers with the learned potential PET-MAD (120 atoms): 2,787 s on 16 vCPUs (AMD EPYC).", "anneals by molecular dynamics, and relaxations with a learned potential, and not DFT (104 atoms): 129 s on one shared H100.", "relaxations with a learned potential, and not DFT, 2 runs (104 to 109 atoms): 1 to 2 s each on one shared H100.", "rev-vdW-DF2 relaxation of a slab in our DFT code, 4 runs (104 to 109 atoms): 118 to 470 s each on 16 vCPUs (AMD EPYC, Intel Xeon).", "rev-vdW-DF2 single point on a slab in our DFT code, with a search for lower electronic states, 4 runs (104 to 109 atoms): 58 to 502 s each on 16 vCPUs (AMD EPYC, Intel Xeon).", "a search for a fragment's poses with the learned potential PET-MAD (101 atoms): 431 s on 16 vCPUs (AMD EPYC).", "a search for a fragment's poses among spectators with the learned potential PET-MAD (109 atoms): 367 s on 16 vCPUs (AMD EPYC).", "r²SCAN+rVV10 single point on a slab in our DFT code, with a search for lower electronic states, 2 runs (104 to 109 atoms): 196 to 242 s each on 16 vCPUs (AMD EPYC, Intel Xeon).", "optB88-vdW single point on a slab in our DFT code, with a search for lower electronic states, 2 runs (104 to 109 atoms): 88 to 102 s each on 16 vCPUs (Intel Xeon).", "RPBE single point on a slab in our DFT code, with a search for lower electronic states, 2 runs (104 to 109 atoms): 39 to 112 s each on 16 vCPUs (Intel Xeon).", "rev-vdW-DF2 force constants of an adsorbate by finite differences in our DFT code (109 atoms): 1,028 s on 16 vCPUs (Intel Xeon)."]}